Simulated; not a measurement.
{"formula": "TiMnAl2", "space_group": "P4/mmm", "property": "electric field gradients and quadrupole couplings", "method": {"name": "r²SCAN", "program": "dft", "known_error": "In our tests on 74 crystals, none a known magnet or with a U, 83 quadrupole couplings lay typically 10% from the measured ones, but small ones can be far off, and in four salts with nearly degenerate d orbitals Fe's Mössbauer splittings were mostly 1.6 to 3 times too large."}, "notes": ["The gradients are for atoms at rest. Vzz is the tensor's principal value of largest size. A coupling is the size of eQVzz/h, for the isotope's tabulated quadrupole moment Q (Stone, IAEA, INDC(NDS)-0833, 2021).", "The gradients are those of the magnetic state, whose order, uneven filling of the orbitals or slight distortion can give a site a gradient or an asymmetry that the structure's symmetry forbids. Where it makes a site's atoms differ, the largest is given. An NQR line leaves out the hyperfine field of that order, which would split it.", "The remaining notes are on the crystal's structure and ground state.", "r²SCAN can give a metal moments that are too large, or that the real one lacks, and can choose the wrong order."], "caution": "Some of these results are doubtful; see the notes after them.", "structure": {"cell": {"a": 3.928, "c": 3.939}, "sites": [["Ti", "1a", 0, 0, 0], ["Mn", "1c", 0.5, 0.5, 0], ["Al", "2e", 0, 0.5, 0.5]], "relaxed_in": "r²SCAN", "starting_structure": "a calculated one from the Alexandria database"}, "values": {"sites": {"Ti": {"Vzz_1e21_V_per_m2": 2.27, "asymmetry": 0.0, "isotope": "49Ti", "quadrupole_coupling_size_MHz": 13.6, "highest_NQR_line_MHz": 2.91}, "Mn": {"Vzz_1e21_V_per_m2": 2.95, "asymmetry": 0.0, "isotope": "55Mn", "quadrupole_coupling_size_MHz": 23.6, "highest_NQR_line_MHz": 7.07}, "Al": {"Vzz_1e21_V_per_m2": 1.54, "asymmetry": 0.84, "Vzz_axis": "at right angles to c", "isotope": "27Al", "quadrupole_coupling_size_MHz": 5.46, "highest_NQR_line_MHz": 1.48}}}, "ground_state": {"method": "r²SCAN", "program": "dft", "energy_above_hull_meV_per_atom": 8, "magnetic_order": "ferromagnetic"}, "notes_on_the_results": {"notes": ["By Löwdin's projections, Al's p orbital along the axis of Vzz holds 0.77 electrons, and the two across it 0.89 each on average. These counts move charge from anions to cations, so they compare only between sites with like neighbours, and to about 0.03 electron. In our tests an imbalance of under 0.2 electron followed the gradient poorly.", "At Ti and Mn, a coarser mesh of k-points may change the gradient by up to a quarter, or by 0.04 × 10²¹ V/m² where it is small.", "Where the asymmetry is near 1, Vzz's sign and axis say little."]}, "run_times": {"this_property": ["r²SCAN single point with electric field gradients, 2 runs (4 atoms, spin-polarised): 12 s (6,300 k-points) and 68 s (16,000 k-points) on 16 vCPUs.", "r²SCAN single point (4 atoms, 3,528 k-points, spin-polarised): 72 s on 4 vCPUs (Intel Xeon).", "Together these used 26 vCPU-minutes."]}}